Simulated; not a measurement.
{"formula": "PdAu14Sn", "space_group": "Amm2", "property": "orbital make-up of the electronic states", "method": {"name": "r²SCAN, with Löwdin's projections of the states", "program": "our DFT code", "known_error": "In our tests on 61 crystals, our DFT code and VASP agreed within 0.05 eV on a centre and 1 point on a share nine times in ten, but another choice of orbitals often changes a share by 10 to 60% of itself, and typically moves a centre by 0.1 eV, or by 0.3 for an early metal's d and 0.7 for a metal's p."}, "notes": ["Our DFT code projects the states on free atoms' orbitals, made orthogonal by Löwdin's method, and our own script averages over energy, so counts and shares are approximate.", "A shell's centre is the mean energy of the middle 80% of its filled states, over all its element's atoms, and its marks are the means around their 10% and 90% points. Its count includes its share of the bonds, so a formally empty shell has one too.", "Energies are from the Fermi level, and states are counted down to −12 eV, or −17 for Sn 5s and Sn 5p. A shell may have gaps between its marks, so its centre is a mean and needn't be a level. Weight in a distant band can pull a mark far out, and the centre too.", "Densities of states are of both spins, and are converged to about 5%, except beside narrow peaks and in dips. Those at the Fermi level are averaged over about 0.1 eV, so beside a steep edge they take in its tail.", "These states are calculated without spin–orbit coupling, which would split Au 5d and Sn 5p."], "caution": "Some of these results are doubtful; see the notes after them.", "structure": {"cell": {"a": 9.706, "b": 5.717, "c": 10.173}, "sites": [["Pd", "2a", 0, 0, 0], ["Au", "2b", 0.5, 0, 0.1662], ["Au", "2b", 0.5, 0, 0.6666], ["Au", "4c", 0.2483, 0, 0.8333], ["Au", "4c", 0.2528, 0, 0.3315], ["Au", "4d", 0, 0.2484, 0.2499], ["Au", "4e", 0.5, 0.2497, 0.9167], ["Au", "8f", 0.25, 0.2487, 0.0822], ["Sn", "2a", 0, 0, 0.4997]], "relaxed_in": "r²SCAN", "starting_structure": "a calculated one from the Alexandria database"}, "values": {"filled_shells": {"Pd 4d": {"electrons_per_atom": 9.5, "centre_eV": -2.56, "lower_mark_eV": -5.1, "upper_mark_eV": -1.4}, "Au 5d": {"electrons_per_atom": 9.8, "centre_eV": -4.36, "lower_mark_eV": -6.4, "upper_mark_eV": -2.3}, "Sn 5s": {"electrons_per_atom": 1.6, "centre_eV": -7.71, "lower_mark_eV": -10.2, "upper_mark_eV": -1.4}, "Sn 5p": {"electrons_per_atom": 2.8, "centre_eV": -4.46, "lower_mark_eV": -7.4, "upper_mark_eV": -0.6}}, "states_at_the_fermi_level_per_eV_per_atom": 0.29, "mean_states_per_eV_per_atom_in_ranges_from_the_fermi_level": {"−1.5 to 0 eV": 0.32, "−0.3 to 0 eV": 0.32, "0 to 0.3 eV": 0.31, "0 to 1.5 eV": 0.28}, "shares_at_the_fermi_level_percent": {"Au 5d": 27, "Sn 5p": 11, "Pd 4d": 6, "Sn 5s": 2, "the rest": 54}, "states_at_the_fermi_level_per_eV_per_atom_of_its_element": {"Pd 4d": 0.3, "Au 5d": 0.089, "Sn 5s": 0.089, "Sn 5p": 0.52}}, "ground_state": {"method": "r²SCAN", "program": "our DFT code", "energy_above_hull_meV_per_atom": 28, "magnetic_order": "none"}, "notes_on_the_results": {"notes": ["Within 1.5 eV of the Fermi level the density of states, per eV and atom and averaged over about 0.1 eV, is highest (0.48) at the lower end of that range. Within 1.5 eV of the Fermi level it is lowest (0.19) at −0.40 eV.", "The rest of the states lies in shells that aren't named, such as most elements' outer s, or in no orbital, as between the atoms. At the Fermi level it is so large that the named shells are a poor description. Most metals' empty p shells aren't projected on, so their neighbours' counts and shares take in part of that weight."]}, "run_times": {"this_property": ["Our DFT code, r²SCAN single point with density of states (16 atoms, 196 k-points, 1,183-point k-mesh for the density of states): 3.7 min on 16 vCPUs (Intel Xeon)."]}}